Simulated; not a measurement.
{"formula": "MnFe6Ga6", "space_group": "Immm", "property": "magnetic ground state among collinear orders", "method": {"name": "r²SCAN", "program": "dft", "known_error": "On metals of V to Ni other than oxides and halides in our tests, it told rightly whether a magnet has a net moment or is an antiferromagnet in 82 of 96, made strong magnets' net moments 14% too large on average, and gave moments to 13 of 22 that have no magnetic order. Its competing phases and elements may have used one too. Put on one zero, their energies agreed within 0.13 meV per atom in nine of ten, but about one magnetic run in fifty ended in another state."}, "notes": ["The moments are spins alone, and a site's is that within a sphere whose radius is about 0.4 of its atom's shortest bond.", "A label such as Fe1 counts that element's sites, in the structure's order.", "The polarisation is averaged over about 0.1 eV.", "Moments that are too large can reverse the polarisation's sign, as they do in iron.", "In our tests r²SCAN made most magnetic metals' net moments too large, a few by over half. A weak moment can be several times too large, and even a large one may not be real."], "caution": "Some of these results are doubtful; see the notes after them.", "structure": {"cell": {"a": 4.951, "b": 8.422, "c": 8.55}, "sites": [["Mn", "2a", 0, 0, 0], ["Fe", "4h", 0, 0.2536, 0.5], ["Fe", "8k", 0.25, 0.25, 0.25], ["Ga", "4g", 0, 0.3086, 0], ["Ga", "4i", 0, 0, 0.3364], ["Ga", "4j", 0.5, 0, 0.1699]], "relaxed_in": "r²SCAN", "starting_structure": "a calculated one from the Alexandria database"}, "values": {"magnetic_order": "ferromagnetic", "kind_of_order_is_decided_in_this_method": true, "net_moment_μB_per_formula_unit": 17.01, "magnetisation_T": 1.11, "site_moments_μB": {"Mn": 3.86, "Fe1": 2.42, "Fe2": 2.43, "Ga1": -0.12, "Ga2": -0.1, "Ga3": -0.1}, "spin_polarisation_at_fermi_level_percent": 37, "list_of_orders": [{"order": "parallel spins", "energy_meV_per_magnetic_atom": 0}, {"order": "spins opposed in none of the Fe1–Fe2 pairs at 2.47 Å and half of the Fe1–Mn pairs at 3.23 Å", "energy_meV_per_magnetic_atom": 55}, {"order": "Fe opposed to Mn (spins opposed in none of the Fe1–Fe2 pairs at 2.47 Å and all of the Fe1–Mn pairs at 3.23 Å)", "energy_meV_per_magnetic_atom": 85}, {"order": "spins opposed in all of the Fe1–Fe2 pairs at 2.47 Å and all of the Fe1–Mn pairs at 3.23 Å", "energy_meV_per_magnetic_atom": 329}]}, "ground_state": {"method": "r²SCAN", "program": "dft", "energy_above_hull_meV_per_atom": 0}, "notes_on_the_results": {"notes": ["By their coarse meshes of k-points, the list's energies can be several meV off.", "This is the lowest state found from 14 collinear starts. The list's distances and energies, per Mn or Fe atom, are from rougher runs with fewer k-points, on the structure relaxed from parallel spins. With the two compared states relaxed and with the full k-points, the best other state lies 54 meV per Mn or Fe atom higher. The list leaves out further states, from +147 up."]}}